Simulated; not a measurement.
{"formula": "Cu2Ga2TeS3", "space_group": "C2", "property": "point defect", "of": {"defect": "Mg on Ga's site"}, "method": {"name": "r²SCAN supercell at one k-point, searched from several starting structures in PBEsol, corrected for its size, and set against HSE06's band edges", "program": "VASP 6.6.1, with our DFT code for the band edges and the permittivity, and pydefect 0.10.1 for the correction", "known_error": "Twenty-four acceptors' levels were 0.26 eV from measured ones on average, and mostly too deep; formation energies were 0.5 eV off for Schottky and Frenkel pairs, nearly all in halides, and a like calculation of neutral oxygen vacancies was 0.8 eV off."}, "notes": ["Charges from +1 to −1 were calculated, in a supercell of 48 atoms whose images lie 10.3 Å apart. There, at one mean-value k-point, away from Γ, VASP relaxed eight defect structures with PBEsol, and then, with r²SCAN, the best at each charge that the defect held. A relaxation stops, often at its first step in the second functional, once it is predicted to gain under 4 meV more in the first or 8 meV in the second, and that gain is counted. One that runs out of steps may have up to 50 meV left. The size correction (after Kumagai and Oba) uses a static permittivity of 10.7 to 11.6 by axis.", "Only the nearest neighbours are listed, so longer bonds may be left out.", "The remaining notes are on the crystal's structure and ground state.", "r²SCAN puts Cu's and Ag's filled d levels too high, so such a compound's gap is typically 0.6 to 1.1 eV too narrow, and can close."], "caution": "Some of these results are doubtful; see the notes after them.", "structure": {"cell": {"a": 12.141, "b": 5.484, "c": 5.513, "beta": 116.31}, "sites": [["Cu", "4c", 0.1382, 0, 0.8629], ["Ga", "4c", 0.1301, 0.5417, 0.3961], ["Te", "2a", 0, 0.2593, 0], ["S", "2b", 0, 0.78, 0.5], ["S", "4c", 0.25, 0.2769, 0.746]], "relaxed_in": "r²SCAN", "starting_structure": "a calculated one from the Open Quantum Materials Database"}, "values": {"host_band_gap_eV": 1.77, "stable_charges": [0, -1], "transition_levels": [{"charges": "0/-1", "above_valence_band_eV": 0.05, "below_conduction_band_eV": 1.72, "kind": "shallow acceptor"}], "formation_energy_with_fermi_level_at_valence_band_top_eV": {"0": 1.13, "-1": 1.19}, "formation_energy_with_fermi_level_in_mid_gap_eV": 0.3, "growth_for_these_energies": {"favours_the_defect": "most", "chemical_potentials_from_elements_at_0_K_eV": {"Mg": -2.44, "Ga": -1.0}, "in_equilibrium_with": ["the phases into which the crystal would decompose, in its place", "solid CuGaS₂ from the Materials Project", "solid CuGaTe₂ from the Materials Project", "solid MgS from the Materials Project", "solid Cu₂GaTe₃ from Alexandria"]}}, "ground_state": {"method": "r²SCAN", "program": "our DFT code", "energy_above_hull_meV_per_atom": 42, "magnetic_order": "none"}, "notes_on_the_results": {"notes": ["Aligned by the mean electrostatic potential, HSE06's valence-band top lies 0.63 eV below r²SCAN's, and its conduction-band bottom 0.17 eV above r²SCAN's, whose gap is 0.98 eV with the supercell's settings. These values leave out spin–orbit coupling, which narrows the ground state's gap by 0.02 eV. Unless it is said below, a deep level stays put while those edges move, so its depth changes by that edge's shift.", "The level (0/−1) is shallow: no deeper state of its hole was found by a search that began in PBEsol, and a hydrogen-like model with a calculated band mass of 0.49 free-electron masses binds it by roughly 0.054 eV.", "At a charge of −1, it has 3 S at 2.40 to 2.42 Å and 1 Te at 2.71 Å, where Ga had 3 S at 2.31 to 2.34 Å and 1 Te at 2.57 Å.", "These energies put the crystal 42 meV per atom above its competing phases of other formulas, so it is taken as level with them, which narrows the chemical potentials' range or fixes them.", "With the Fermi level less than 0.58 eV below the conduction-band bottom its energy is below zero, so it would form until it had pushed the Fermi level back."]}, "run_times": {"this_property": ["Our DFT code, r²SCAN single point (8 atoms, 60 k-points): 8 s on 4 vCPUs (AMD EPYC).", "Our DFT code, HSE06 single point with band energies (8 atoms, 5×5×5 k-mesh, bands at 3 k-points): 2.5 min on 16 vCPUs (AMD EPYC).", "Our DFT code, r²SCAN single point with band energies (8 atoms, 128 k-points, bands at 4 k-points): 13 s on 4 vCPUs (AMD EPYC).", "Our DFT code, r²SCAN DFPT Γ-point phonons, permittivity and Born charges with their ground state (8 atoms, 128 k-points, 432-point k-mesh for the density and further k-points of its own for the field's response): 2.4 min on 16 vCPUs (AMD EPYC).", "pydefect, finite-size charge corrections, 7 runs: 2 s each on 4 vCPUs (AMD EPYC), summing to 14 s.", "Its runs, timed or not, include those on the perfect crystal, and any on an element, but not those behind its hull of competing phases."]}}